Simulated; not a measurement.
{"series": "In through openings in monolayer 1H-TaS₂", "what_changes": "the opening", "about": "These values are gathered from the members' own records, and the series may have further members that aren't given here. A pair of members is compared in the methods that have both. The methods disagree on it if two put it in opposite orders, each by more than any stated margin, and it's otherwise too close to tell if one is within that margin. Signs are counted likewise. A percentage is null where the mean size is within the margin. Agreement between methods doesn't show that they're right.", "quantities": [{"quantity": "the barrier for one neutral atom to pass through, from where it lands on the upper face (0 where it falls into the opening; a low one can hide a deep trap, as it leaves out the energy to get away), in eV", "methods_and_checks": ["Plane-wave PAW DFT in our DFT code, on a neutral, free-standing sheet. r²SCAN+rVV10 (in TaS₂ and NbS₂, rev-vdW-DF2) relaxed the minima and paths, which the learned potential PET-MAD-S 1.6 proposed, and the other functionals are single points at its structures. The barriers are unchecked, as we found no measured one for a metal's passage through a known opening. Against related measurements, mostly on supported sheets or bulk crystals, r²SCAN+rVV10 missed two of our marks. Taking a top under the free atom's energy plus 0.3 eV as passable, it gave 4 of 5 reported outcomes (3 of them inferred with DFT's help), but not the only one that was blocked, Au at bilayer silica. For K on graphene it gave a binding 46% (0.46 eV) stronger, and a height just over 7% lower, than those on graphite, against marks of 25% and 7%. It met our marks on 6 bond lengths in graphene's holes (1.2% off on average; 4 are EXAFS fits of N-doped carbon powders) and on adatoms' sites and magnetism (5 of 6 right, but not Co's site). The search can miss a lower path or minimum. A second one, with other random starts and twice the effort, moved 5 of 58 random cases' barriers by over 0.1 eV: one down by 0.4 eV (53%), and four up by 8 to 14%. Another learned potential led DFT to a barrier over 0.1 eV lower in 2 of 27 (by 4 to 5%), and to such a deeper minimum in 1 of 28 (by 7% of its binding). Cells about twice as large moved 10 barriers by 0.05 eV on average (1.5% of their mean, but 45% of the smallest), and their binding energies by up to 7%, though the cases that depend most on the k-mesh weren't among them. In 4 cases VASP, on the same structures, differed by up to 0.02 eV in the barrier (at most 8%) and up to 0.13 eV in the binding energy (29% of that one)."], "members": [{"member": "O in place of one S of the upper face", "rev-vdW-DF2": 5.22, "r²SCAN+rVV10": 5.22, "RPBE": 4.91}, {"member": "no defect", "rev-vdW-DF2": 5.58, "r²SCAN+rVV10": 5.72, "RPBE": 5.55}, {"member": "one S vacancy in the upper face", "rev-vdW-DF2": 4.42, "r²SCAN+rVV10": 4.29, "RPBE": 4.41}, {"member": "one Ta vacancy", "note": "A trap lies on the path, out of which the atom has to climb about 1.7 eV in rev-vdW-DF2, more than the barrier from above. The highest hop stays outside the sheet, on one face, so the crossing itself is easier than the barrier.", "rev-vdW-DF2": 0.14, "RPBE": 0.11}, {"member": "two S vacancies, one in each face and as close as they can be", "note": "In rev-vdW-DF2 the cell's moment is 2 μB at the upper landing and 0 at the top, so the barrier assumes that the spin changes freely on the way.", "rev-vdW-DF2": 2.37, "r²SCAN+rVV10": 2.24, "RPBE": 2.79}]}, {"quantity": "the atom's binding energy in the deepest minimum that was found at the opening with the sheet's atoms in their places, from the free atom (positive where it binds), in eV", "methods_and_checks": ["Plane-wave PAW DFT in our DFT code, on a neutral, free-standing sheet. r²SCAN+rVV10 (in TaS₂ and NbS₂, rev-vdW-DF2) relaxed the minima and paths, which the learned potential PET-MAD-S 1.6 proposed, and the other functionals are single points at its structures. The barriers are unchecked, as we found no measured one for a metal's passage through a known opening. Against related measurements, mostly on supported sheets or bulk crystals, r²SCAN+rVV10 missed two of our marks. Taking a top under the free atom's energy plus 0.3 eV as passable, it gave 4 of 5 reported outcomes (3 of them inferred with DFT's help), but not the only one that was blocked, Au at bilayer silica. For K on graphene it gave a binding 46% (0.46 eV) stronger, and a height just over 7% lower, than those on graphite, against marks of 25% and 7%. It met our marks on 6 bond lengths in graphene's holes (1.2% off on average; 4 are EXAFS fits of N-doped carbon powders) and on adatoms' sites and magnetism (5 of 6 right, but not Co's site). The search can miss a lower path or minimum. A second one, with other random starts and twice the effort, moved 5 of 58 random cases' barriers by over 0.1 eV: one down by 0.4 eV (53%), and four up by 8 to 14%. Another learned potential led DFT to a barrier over 0.1 eV lower in 2 of 27 (by 4 to 5%), and to such a deeper minimum in 1 of 28 (by 7% of its binding). Cells about twice as large moved 10 barriers by 0.05 eV on average (1.5% of their mean, but 45% of the smallest), and their binding energies by up to 7%, though the cases that depend most on the k-mesh weren't among them. In 4 cases VASP, on the same structures, differed by up to 0.02 eV in the barrier (at most 8%) and up to 0.13 eV in the binding energy (29% of that one)."], "members": [{"member": "O in place of one S of the upper face", "rev-vdW-DF2": 3.26, "r²SCAN+rVV10": 3.3, "RPBE": 2.59}, {"member": "no defect", "rev-vdW-DF2": 3.19, "r²SCAN+rVV10": 3.04, "RPBE": 2.58}, {"member": "one S vacancy in the upper face", "note": "In rev-vdW-DF2 a minimum away from the opening lies 0.3 eV deeper.", "rev-vdW-DF2": 2.74, "r²SCAN+rVV10": 2.78, "RPBE": 2.17}, {"member": "one Ta vacancy", "rev-vdW-DF2": 4.45, "r²SCAN+rVV10": 5.15, "RPBE": 3.8}, {"member": "two S vacancies, one in each face and as close as they can be", "rev-vdW-DF2": 2.92, "r²SCAN+rVV10": 3.02, "RPBE": 2.31}], "agreement": {"margin": 0.1, "all methods": {"on_each_member's_sign": {"agree": 5, "disagree": 0}, "on_each_pair's_order": {"agree": 8, "disagree": 0, "too_close_to_tell": 2}}, "r²SCAN+rVV10 against rev-vdW-DF2": {"on_each_member's_sign": {"agree": 5, "disagree": 0}, "on_each_pair's_order": {"agree": 8, "disagree": 0, "too_close_to_tell": 2}, "mean_difference": 0.146, "mean_absolute_difference_as_percent_of_the_mean_size": 6.2, "mean_absolute_difference_in_changes_between_members_as_percent_of_their_mean_size": 46.8}, "RPBE against rev-vdW-DF2": {"on_each_member's_sign": {"agree": 5, "disagree": 0}, "on_each_pair's_order": {"agree": 9, "disagree": 0, "too_close_to_tell": 1}, "mean_difference": -0.622, "mean_absolute_difference_as_percent_of_the_mean_size": 18.8, "mean_absolute_difference_in_changes_between_members_as_percent_of_their_mean_size": 6.4}}}]}